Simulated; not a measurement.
{"step": "Si–H + H′₂ → Si–H′ + HH′", "site": "a dangling bond on Si, backed by two Si and one O", "place": "0.4 Å into the Si from interface 1, the upper (001) face of Si under HfO₂", "stack": "HfO₂ on Si(001)", "series": ["a molecule that takes the H off one passivated site (at H113, a dangling bond on Si, backed by two Si and one O) in a stack of HfO₂ on Si(001), by the molecule", "the step X–H + H′₂ → X–H′ + HH′ (X is the site's own atom), at the dangling bonds in a stack of HfO₂ on Si(001)"], "model": "The clean cell has 237 atoms and is 10.9 × 10.9 Å in the plane. It repeats 17 Å of Si and 14 Å of amorphous HfO₂, with no vacuum. The cell is a periodic stack of 17 Å of Si(001), at its own r²SCAN lattice in the plane, and 14 Å of amorphous HfO₂, of about 10.0 g/cm³. The channel's two faces have 24 Si–O and 4 Si–H bonds, and 2 Si–Si between their own atoms. The film has just enough oxygen to close every shell. The learned potentials NEP89 and PET-MAD melted the film and cooled it over about 160 ps, with restraints that kept the faces' chosen bonds, the layers and a small dipole, and kept it from crystallising. It was chosen from several such quenches for a clean gap and a weak field in the channel, in r²SCAN. r²SCAN made and undid 24 defects in it, to let it settle, and relaxed its atoms and its period. A real interface has many local structures, and this is only one model.", "method": "Plane-wave PAW DFT in our DFT code, with waves that fade out about a cutoff of 510 eV and end at 561, the one k-point (¼, ¼, ¼) and 0.01 eV of Gaussian smearing. A model of springs sketched routes for this step, with its possible partners and the sides from which they meet. PET-MAD and another learned potential followed those, and proposed 2 routes. The meta-GGA r²SCAN took a single point at each one's top, and relaxed the ends of each, with all atoms free in a fixed lattice. It ran a climbing-image nudged elastic band of five inner images on 1 of them. The screened hybrid HSE06 then relaxed that route's ends and band again. The values in the double range-separated hybrid HISS are single points on HSE06's structures. The values in r²SCAN+rVV10 and the GGA RPBE are single points on r²SCAN's structures. The periodic images of each stage's fitted dipole are removed by this study's own model of layered dielectrics. Every functional's start, top and end were solved with a search for lower electronic states. This is one step at one site of one model, and another mechanism can be lower. The energies have no vibrations, tunnelling or temperature.", "known_errors": "Against 10 measured activation energies of H₂'s reaction with dangling bonds and of the H's loss, with zero-point terms, HSE06 was 0.35 eV off on average (16% of their size). That missed our marks, but beat predicting no change between like cases. The others' mean misses were: HISS 0.36 eV (17%), r²SCAN 0.39 eV (18%). At the Si and Ge of a channel, its barriers counted from H₂ in the gas were on average 0.33 eV too low (21%), and its energies to free an H atom 0.48 eV too high (18%). Some of the measured barriers count from H₂ dissolved in the oxide, which could move that first error by 0.1 eV (6%) either way. Those are all in Si, SiGe, SiC or SiO₂, and no other material's, passivant's or step's energy was checked. In 162 cases drawn at random, a wider search from another seed found a top over 0.1 eV lower in r²SCAN for 11, by up to 1.05 eV (65% of its barrier). In 124 cases, VASP's r²SCAN barrier on the same structures differed by 0.01 eV on average (0.9%).", "notes": ["In r²SCAN another route's end, with the products placed otherwise, lies 0.16 eV under this one's, so the barrier from there is that much higher."], "conventions": "The reaction energy is the end's less the start's. Each is this route's own local minimum, with the reactants or the products side by side, and their lowest form can lie well under it. Atoms keep their numbers in the clean stack, but for added ones and the site's own H, which follow those, and z runs across the layers. Each near atom is given in one periodic image, so a bond may cross the cell's edge. An IAO charge is an atom's charge in our DFT code's intrinsic atomic orbitals.", "bonds_in_HSE06": {"broken": ["Si102–H238", "H239–H240"], "formed": ["Si102–H239", "H238–H240"]}, "barrier_eV": {"HSE06": 2.06, "HISS": 2.24, "r²SCAN": 2.05, "r²SCAN+rVV10": 2.05, "RPBE": 1.96}, "reverse_barrier_eV": {"HSE06": 1.93, "HISS": 2.09, "r²SCAN": 1.89, "r²SCAN+rVV10": 1.89, "RPBE": 1.85}, "reaction_energy_eV": {"HSE06": 0.13, "HISS": 0.15, "r²SCAN": 0.16, "r²SCAN+rVV10": 0.16, "RPBE": 0.1}, "eV over the neutral passivated site alone and H₂ in the gas": {"start": {"HSE06": 0.27, "HISS": 0.22, "r²SCAN": 0.21, "r²SCAN+rVV10": 0.1, "RPBE": 0.54}, "top": {"HSE06": 2.33, "HISS": 2.46, "r²SCAN": 2.26, "r²SCAN+rVV10": 2.15, "RPBE": 2.5}, "end": {"HSE06": 0.4, "HISS": 0.38, "r²SCAN": 0.37, "r²SCAN+rVV10": 0.26, "RPBE": 0.64}}, "agreement_of_the_functionals": {"spread_of_the_barrier": "0.28 eV, or 14% of HSE06's barrier", "all_give_the_reaction_energy_one_sign": true}, "paths": {"HSE06": {"distance_along_it_angstrom": [0.0, 1.06, 2.89, 4.05, 5.49, 7.07, 8.87], "uncorrected_energy_eV": [0.0, 0.0, 0.22, 0.44, 1.03, 2.06, 0.13], "lengths_angstrom": {"Si102–H238": [1.48, 1.48, 1.48, 1.48, 1.49, 1.73, 2.54], "Si102–H239": [3.44, 2.74, 2.6, 2.65, 2.45, 1.68, 1.48], "H238–H240": [2.17, 2.76, 2.42, 2.07, 1.72, 1.23, 0.75], "H239–H240": [0.75, 0.75, 0.75, 0.76, 0.75, 0.94, 2.06]}}, "r²SCAN": {"distance_along_it_angstrom": [0.0, 1.08, 3.13, 4.87, 6.56, 7.61, 8.58], "uncorrected_energy_eV": [0.0, 0.01, 0.31, 0.94, 2.06, 0.39, 0.16], "lengths_angstrom": {"Si102–H238": [1.48, 1.48, 1.48, 1.49, 1.73, 2.41, 2.57], "Si102–H239": [3.44, 2.7, 2.59, 2.54, 1.68, 1.47, 1.47], "H238–H240": [2.17, 2.74, 2.31, 1.72, 1.23, 0.75, 0.75], "H239–H240": [0.75, 0.75, 0.75, 0.75, 0.94, 1.69, 2.06]}}}, "hydrogen's_vibrations_in_r²SCAN": {"moving_atoms_with_all_others_held": ["H238", "H239", "H240"], "harmonic_modes_per_cm": {"start": [298, 320, 370, 448, 530, 648, 805, 2192, 4330], "top": ["1138i", 260, 607, 662, 1088, 1181, 1474, 1892, 2211], "end": [235, 275, 356, 448, 589, 614, 938, 2222, 4264]}, "zero_point_energy_to_add_eV": {"barrier": {"H": -0.035, "D": -0.025}, "reverse_barrier": {"H": -0.035, "D": -0.025}, "reaction_energy": {"H": 0.0, "D": 0.0}}}, "rates": {"about": "Estimates as (kT/h) exp(−barrier/kT), with any zero-point term above, and with no entropy or tunnelling. They are for atoms that already lie as at that end, so the supply of a reactant isn't in them. A barrier under 0.15 eV has none, nor has a path with no top between its ends, or an end that is held or that lies over a dip. The isotope ratio is from the harmonic partition functions of the modes above. An error of 0.1 eV is a factor of 18 at 125 °C, and of 6 at 400 °C.", "forward at 125 °C": {"log10_per_second": {"HSE06": -12.7, "HISS": -15.0, "r²SCAN": -12.6, "r²SCAN+rVV10": -12.6, "RPBE": -11.4}, "spread_in_decades": 3.6, "rate_over_that_with_D_for_every_moving_H": 2.3}, "forward at 400 °C": {"log10_per_second": {"HSE06": -2.0, "HISS": -3.4, "r²SCAN": -1.9, "r²SCAN+rVV10": -1.9, "RPBE": -1.3}, "spread_in_decades": 2.1, "rate_over_that_with_D_for_every_moving_H": 2.1}, "reverse at 125 °C": {"log10_per_second": {"HSE06": -11.1, "HISS": -13.1, "r²SCAN": -10.6, "r²SCAN+rVV10": -10.6, "RPBE": -10.1}, "spread_in_decades": 3.0, "rate_over_that_with_D_for_every_moving_H": 2.4}, "reverse at 400 °C": {"log10_per_second": {"HSE06": -1.0, "HISS": -2.2, "r²SCAN": -0.7, "r²SCAN+rVV10": -0.7, "RPBE": -0.4}, "spread_in_decades": 1.8, "rate_over_that_with_D_for_every_moving_H": 2.1}}, "electrons_in_HSE06": {"gap of Si, eV": 1.13, "start": {"iao_charges": {"H238": -0.11, "H239": 0.04, "H240": -0.03, "Si102": 0.67}}, "top": {"iao_charges": {"H238": -0.25, "H239": -0.01, "H240": 0.14, "Si102": 0.7}}, "end": {"iao_charges": {"H238": 0.0, "H239": -0.11, "H240": 0.03, "Si102": 0.66}}}, "ends_in_HSE06": {"start": [{"atom": "H238", "bonds_angstrom": {"Si102": 1.48}}, {"atom": "H239", "bonds_angstrom": {"H240": 0.748}}, {"atom": "H240", "bonds_angstrom": {"H239": 0.748}}, {"atom": "Si102", "bonds_angstrom": {"H238": 1.48, "O107": 1.663, "Si94": 2.356, "Si93": 2.364}, "bond_angles_degrees": [105.9, 107.5, 109.0, 109.7, 111.3, 113.5]}], "end": [{"atom": "H238", "bonds_angstrom": {"H240": 0.751}}, {"atom": "H239", "bonds_angstrom": {"Si102": 1.475}}, {"atom": "H240", "bonds_angstrom": {"H238": 0.751}}, {"atom": "Si102", "bonds_angstrom": {"H239": 1.475, "O107": 1.66, "Si93": 2.374, "Si94": 2.374}, "bond_angles_degrees": [103.6, 105.6, 109.3, 112.1, 112.4, 113.9]}]}, "near_atoms_in_HSE06_angstrom": {"start": {"H240": [-0.22, 1.78, -0.44], "H239": [-0.37, 2.43, -0.12], "H238": [-0.22, -0.32, 0.12], "Si102": [-0.93, -0.82, -1.08], "O227": [1.99, -0.22, 1.96], "O107": [-1.97, -2.0, -0.53], "O199": [-0.08, 0.71, 2.82], "O139": [-0.51, -2.18, 2.07], "Si93": [-2.01, 0.93, -2.24], "Hf146": [1.54, 1.8, 2.13], "Si94": [0.65, -1.78, -2.55], "O108": [2.0, -2.66, 0.19], "O110": [2.33, 2.38, 0.41], "O177": [-2.62, -0.05, 2.24], "Hf163": [-1.76, 1.89, 2.65], "O195": [0.01, 3.1, 2.07], "Hf185": [0.62, -1.05, 3.55], "Si99": [2.65, 2.8, -1.11], "O114": [-2.88, 2.69, 0.69], "Si103": [-3.46, 2.12, -0.73], "Si81": [2.17, -0.36, -3.67], "Si88": [-0.6, 2.29, -3.63], "Si89": [3.6, 1.01, -2.32], "Si101": [-3.06, -3.11, -1.09], "Si96": [0.88, 3.69, -2.42], "O115": [-1.59, 4.58, -0.48], "Si85": [-3.33, -0.39, -3.71], "Si104": [-0.48, 5.27, -1.4]}, "top, those over 0.1 Å from the start": {"H240": [0.0, 0.0, 0.0], "H239": [-0.6, -0.53, 0.48], "H238": [0.4, 0.46, -1.07], "Si102": [-0.86, -0.73, -1.17], "O107": [-1.91, -1.95, -0.63]}, "end, those over 0.1 Å from the start": {"H240": [0.98, 0.75, -0.87], "H239": [-0.36, -0.36, 0.23], "H238": [0.58, 1.16, -1.36]}}, "run_times": ["r²SCAN relaxation in our DFT code (237 atoms): 120 s on 16 vCPUs (AMD EPYC).", "r²SCAN single point with a search for lower states in our DFT code, 4 runs (237 to 239 atoms): 243 to 483 s each on 16 vCPUs (AMD EPYC, AMD EPYC 9755, Intel Xeon).", "sketches of the reaction's routes from a model of springs: 5 s on 2 vCPUs (Intel Xeon).", "searches for saddles and their ends with a learned potential, and not DFT (239 atoms): 46 s on one shared H100.", "r²SCAN single point in our DFT code, 2 runs (239 atoms): 50 to 80 s each on 16 vCPUs (AMD EPYC, Intel Xeon 6975P-C).", "r²SCAN relaxation of a reaction's end in our DFT code, 4 runs (239 atoms): 188 to 281 s each on 16 vCPUs (AMD EPYC, Intel Xeon).", "search of the reaction's routes with the learned potential PET-MAD (239 atoms): 751 s on 16 vCPUs (AMD EPYC).", "r²SCAN elastic band in our DFT code (239 atoms): 2,934 s on 16 vCPUs (Intel Xeon).", "HSE06 relaxation in our DFT code (237 atoms): 712 s on 16 vCPUs (AMD EPYC).", "HSE06 single point with a search for lower states in our DFT code, 4 runs (237 to 239 atoms): 1,194 to 6,296 s each on 32 vCPUs (AMD EPYC, Intel Xeon).", "HSE06 relaxation of a reaction's end in our DFT code, 2 runs (239 atoms): 1,171 to 1,955 s each on 16 vCPUs (Intel Xeon, Intel Xeon 6975P-C).", "HSE06 elastic band in our DFT code (239 atoms): 5,852 s on 32 vCPUs (AMD EPYC).", "HISS single point with a search for lower states in our DFT code, 4 runs (237 to 239 atoms): 1,365 to 1,890 s each on 32 vCPUs (AMD EPYC, Intel Xeon).", "RPBE single point with a search for lower states in our DFT code, 4 runs (237 to 239 atoms): 123 to 220 s each on 16 vCPUs (AMD EPYC, Intel Xeon).", "r²SCAN+rVV10 single point with a search for lower states in our DFT code, 4 runs (237 to 239 atoms): 177 to 256 s each on 16 vCPUs (AMD EPYC, Intel Xeon).", "r²SCAN displacements of hydrogen in our DFT code, 3 runs (239 atoms): 589 to 1,829 s each on 16 vCPUs (AMD EPYC, Intel Xeon Platinum 8259CL)."]}